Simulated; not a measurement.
{"formula": "TlMnRhSe3", "space_group": "Cmcm", "property": "band gap", "method": {"name": "HSE06, without phonons or spin–orbit coupling, but for the values that name the coupling", "program": "dft", "known_error": "In our tests on 44 magnetic insulators of 3d metals, HSE06 missed the measured gap, mostly an edge of absorption, by 0.7 eV on average, and was usually too wide."}, "notes": ["Whether the gap is direct is judged in the zone of the magnetic cell, which is twice as large as the crystal's primitive cell and folds its bands.", "HSE06 can hold up moments and open a false gap in a compound that is really a metal, as many with one d electron or a mixed valence are.", "That is with the moments along c, and is only an estimate, since a magnet's band edges may be other states in the two methods.", "The remaining notes are on the crystal's structure and ground state.", "r²SCAN can choose the wrong magnetic order, or give one to a crystal that really has none."], "caution": "The crystal's structure or ground state is in some doubt; see the notes after the results.", "structure": {"cell": {"a": 3.851, "b": 14.52, "c": 9.814}, "sites": [["Tl", "4c", 0, 0.2434, 0.25], ["Mn", "4c", 0, 0.5351, 0.25], ["Rh", "4a", 0, 0, 0], ["Se", "4c", 0, 0.9319, 0.25], ["Se", "8f", 0, 0.3845, 0.5314]], "relaxed_in": "r²SCAN", "starting_structure": "a calculated one from the Open Quantum Materials Database"}, "values": {"band_gap_eV": 0.51, "gap_type": "indirect", "least_direct_gap_eV": 0.58, "band_gap_with_spin_orbit_eV": 0.5}, "ground_state": {"method": "r²SCAN", "program": "dft", "energy_above_hull_meV_per_atom": 77, "band_gap_eV": 0.07, "band_gap_with_spin_orbit_eV": 0.06, "magnetic_order": "antiferromagnetic"}, "notes_on_the_results": {"notes": ["The gap with spin–orbit coupling is HSE06's, less the 0.01 eV that the coupling takes from the gap in r²SCAN on this structure.", "The coupling changes the ground state's gap by at most a third, and on average narrows its direct gaps by under a third of the least one, so the bands are taken not to be inverted by it.", "The remaining notes are on the crystal's structure and ground state.", "In its magnetic order, a distortion shifts atoms by up to 0.01 Å, which is averaged out in the structure that is given.", "The ground state's band edges weren't searched for again with spin–orbit coupling, so its gap with that may be too wide.", "Calculated moments can open a gap as narrow as this crystal's in one that is really a metal, as r²SCAN's do in TaSe₂, though a real gap may also be wider."]}, "run_times": {"this_property": ["HSE06 single point with band energies, 5 runs (24 atoms, 20 k-points, spin-polarised): from 95 s (bands at 10 k-points) to 2.9 min (bands at 9 k-points) on 32 vCPUs (Intel Xeon), summing to 10 min.", "PBEsol+U single point, 2 runs (24 atoms, 6 k-points, spin-polarised): 11 to 15 s each on 4 vCPUs (Intel Xeon).", "PBEsol+U search for the lowest filling of the orbitals (24 atoms, 6 k-points, spin-polarised, light settings): 5.4 min on 4 vCPUs (Intel Xeon).", "Together these used 5.7 vCPU-hours."]}}